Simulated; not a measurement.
{"formula": "Ti6Ni7Zn16", "space_group": "Fm-3m", "property": "electric field gradients and quadrupole couplings", "method": {"name": "r²SCAN", "program": "our DFT code", "known_error": "In our tests on 74 crystals, none a known magnet or with a U, 83 quadrupole couplings lay typically 10% from the measured ones, but small ones can be far off, and in four salts with nearly degenerate d orbitals Fe's Mössbauer splittings were mostly 1.6 to 3 times too large."}, "notes": ["The gradients are for atoms at rest. Vzz is the tensor's principal value of largest size. A coupling is the size of eQVzz/h, for the isotope's tabulated quadrupole moment Q (Stone, IAEA, INDC(NDS)-0833, 2021). A site's number counts its element's sites in the structure's order.", "The gradients are those of the magnetic state, whose order, uneven filling of the orbitals or slight distortion can give a site a gradient or an asymmetry that the structure's symmetry forbids. Where it makes a site's atoms differ, the largest is given. An NQR line leaves out the hyperfine field of that order, which would split it.", "The remaining notes are on the crystal's structure and ground state.", "r²SCAN can give a metal moments that are too large, or that the real one lacks, and can choose the wrong order."], "caution": "Some of these results are doubtful; see the notes after them.", "values": {"sites": {"Ti": {"Vzz_1e21_V_per_m2": 3.27, "asymmetry": 0.0, "isotope": "49Ti", "quadrupole_coupling_size_MHz": 19.5, "highest_NQR_line_MHz": 4.19}, "Ni1": {"Vzz_1e21_V_per_m2": 0.0}, "Ni2": {"Vzz_1e21_V_per_m2": -1.24, "asymmetry": 0.37, "isotope": "61Ni", "quadrupole_coupling_size_MHz": 4.87, "highest_NQR_line_MHz": 2.49}, "Zn1": {"Vzz_1e21_V_per_m2": -0.49, "asymmetry": 0.0, "Vzz_axis": "along ⟨111⟩ (towards a neighbouring Ni)", "isotope": "67Zn", "quadrupole_coupling_size_MHz": 1.45, "highest_NQR_line_MHz": 0.434}, "Zn2": {"Vzz_1e21_V_per_m2": 4.5, "asymmetry": 0.0, "Vzz_axis": "along ⟨111⟩", "isotope": "67Zn", "quadrupole_coupling_size_MHz": 13.3, "highest_NQR_line_MHz": 3.99}}}, "structure": {"cell": {"a": 11.633}, "sites": [["Ti", "24e", 0.3087, 0, 0], ["Ni", "4a", 0, 0, 0], ["Ni", "24d", 0, 0.25, 0.25], ["Zn", "32f", 0.119, 0.119, 0.119], ["Zn", "32f", 0.3358, 0.3358, 0.3358]], "relaxed_in": "r²SCAN", "starting_structure": "a calculated one from the Materials Cloud three-dimensional crystals database, as copied in the data set Massive Atomic Diversity"}, "ground_state": {"method": "r²SCAN", "program": "our DFT code", "energy_above_hull_meV_per_atom": 68, "magnetic_order": "ferromagnetic"}, "notes_on_the_results": {"notes": ["The gradient at Ni2 is less sure than the known error says. In our repeats of gradients over 0.3 × 10²¹ V/m² that passed our other checks, our DFT code's and VASP's sizes differed by over a quarter at 17 of 48 sites of Ni and 12 of 44 of Ir, against 4% of all others.", "At Ti and Ni2, a coarser mesh of k-points may change the gradient by up to a quarter, or by 0.04 × 10²¹ V/m² where it is small."]}, "run_times": {"this_property": ["Our DFT code, r²SCAN single point with electric field gradients, 2 runs (29 atoms, spin-polarised): 40 s (5×5×5 k-mesh) and 64 s (7×7×7 k-mesh) on 16 vCPUs (AMD EPYC)."]}}